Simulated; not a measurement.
{"formula": "EuTe", "space_group": "Fm-3m", "property": "relaxed structure and ground state", "method": {"name": "PBE", "program": "VASP 6.6.1", "in_general": "The crystal is relaxed with density functional theory in VASP, a plane-wave PAW code, using PBE, a GGA functional, with spin. DFT starts from a learned potential's guess (PET-MAD or PET-OMat) where that lies near the starting structure, and from the starting structure too where the guess goes far. A few collinear magnetic orders are tried wherever a moment survives, and the relaxation keeps the starting symmetry unless such an order lowers it. All this is at 0 K, for perfectly ordered crystals, without zero-point energy, spin–orbit coupling, a Hubbard U or long-range dispersion forces. VASP gives the energies, forces and stresses, and our own optimiser moves the atoms and the cell, with the stress corrected for the finite cutoff.", "caveats": ["The ground state's runs didn't search the filling of the open d or f shell, so a state of lower energy, perhaps with a gap, may have been missed."]}, "values": {"volume_Å3_per_atom": 34.68, "density_g_per_cm3": 6.69, "formation_energy_eV_per_atom": -1.687, "band_gap_eV": 0.0, "magnetic_order": "ferromagnetic", "net_spin_moment_μB_per_formula_unit": 6.99, "largest_atomic_spin_moment_μB": 6.83}, "structure": {"cell": {"a": 6.522}, "sites": [["Eu", "4a", 0, 0, 0], ["Te", "4b", 0.5, 0.5, 0.5]], "relaxed_in": "PBE", "starting_structure": "a measured one from the Crystallography Open Database", "before_relaxation": {"space_group": "Fm-3m", "cell": {"a": 6.572}, "sites": [["Eu", "4a", 0, 0, 0], ["Te", "4b", 0.5, 0.5, 0.5]]}}, "measured": ["Measured at an unlisted temperature: a = 6.572 Å (Klemm and Senff, Zeitschrift für anorganische und allgemeine Chemie, 1939; COD 1010578). Cells that old were often given in kX units, and so may be 0.2% too short. The relaxed volume is 2.3% smaller."], "notes_on_the_results": {"notes": ["Relaxed EuTe: space group Fm-3m, 2 atoms in the primitive cell, 34.68 Å³ per atom, 6.69 g/cm³", "Neighbours: Eu has 6 Te at 3.26 Å [EuTe₆ octahedron]. Te has 6 Eu at 3.26 Å.", "Formation energy: −1.687 eV per atom, from bcc Eu (space group Im-3m, antiferromagnetic in PBE) and trigonal Te (space group P3_121).", "Magnetism: ferromagnetic, with a net moment of 6.99 μB per formula unit (μ₀M = 1.175 T). The pairs that Te bridges at over 140° are Eu–Te–Eu at 6.52 Å (180°). The moments within atomic spheres, whose radii are about 0.4 of each atom's shortest bond and so grow with it, are Eu 6.83, Te −0.06 μB.", "This is the lowest state found from five collinear starts. On the structure relaxed from parallel spins, rougher runs with fewer k-points give the states these energies in meV per Eu, by the share of Eu–Eu pairs that are opposed: parallel, 0; 1/4 at 4.61 Å and half at 6.52 Å, +10.8; 2/3 at 4.61 Å and none at 6.52 Å, +19.2; half at 4.61 Å and all at 6.52 Å, +19.3. With each relaxed and with the full k-points, the best other state of short period lies 19.1 meV per Eu higher. An order that turns over less often, as with two layers up and two down, or unevenly, as with one spin in four, lies closer to parallel spins, at +10.8 meV per Eu with the full k-points, but isn't counted as the best other state. The list leaves out further states, from +23 up.", "Band gap (PBE): none, as the valence and conduction bands overlap, by at least 0.21 eV. The density of states at the Fermi level, averaged over about 0.1 eV, is 0.40 per eV per atom. Its spin polarisation is 87%, in favour of the majority spin. It isn't a half-metal: the minority spin has a gap of 1.58 eV, but the Fermi level lies 0.08 eV above it. But PBE puts europium's filled 4f states too high, which often closes a gap, and makes what is said of the two spins unreliable. The electrons here nearly fill whole bands, so the real crystal may well be a semiconductor."], "on_the_method": {"caveats": ["The density of states at the Fermi level, averaged over about 0.1 eV, is 0.40 per eV per atom. Its spin polarisation is 87%, in favour of the majority spin. It isn't a half-metal: the minority spin has a gap of 1.58 eV, but the Fermi level lies 0.08 eV above it. But PBE puts europium's filled 4f states too high, which often closes a gap, and makes what is said of the two spins unreliable."]}}, "run_times": {"this_calculation": ["VASP, PBE single point, 7 runs (spin-polarised): from 14 s (2 atoms, 4×4×4 k-mesh, light settings) to 4.1 min (8 atoms, 432 k-points) on 16 vCPUs, summing to 8.6 min.", "The learned potential PET-OMat, finite-difference Hessian to precondition DFT's relaxation, 3 runs: from 12 s to 15 s (both of those: 2 atoms) on 4 vCPUs (AMD EPYC), summing to 39 s.", "VASP, PBE relaxation, 3 runs (spin-polarised, 3 steps): from 44 s (2 atoms, 9×9×9 k-mesh) to 3.7 min (4 atoms, 864 k-points) on 16 vCPUs, summing to 6.0 min.", "VASP, PBE single point with band energies (2 atoms, 12×12×12 k-mesh, bands at 77 k-points, spin-polarised): 33 s on 16 vCPUs (AMD EPYC).", "Together these used 4.1 vCPU-hours."]}}